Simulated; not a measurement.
{"formula": "SrAuSi3", "space_group": "I4mm", "property": "sound speeds, the Debye temperature, and rough estimates of the thermal conductivity", "method": {"name": "Christoffel's equation for sound, starting from the crystal as relaxed in RPBE", "program": "dft", "run_in": "RPBE", "by_quantity": ["Debye temperature, longitudinal speed of sound, transverse speed of sound: RPBE, from the elastic constants"], "in_general": "The elastic constants, from strained cells in the ground state's own method, give the speeds and the Debye temperature. Cahill's model gives the conductivity of a glass, and Slack's formula a rough one for the crystal, with no scattering calculated and the anharmonicity guessed from Poisson's ratio. In our test on 51 measured crystals, with r²SCAN's elastic constants, Slack's was typically off by a factor of 2.6, either way. The ground state's own program gives the stresses. Our own scripts fit the elastic constants to them, and apply the published formulas."}, "structure": {"cell": {"a": 4.483, "c": 10.065}, "sites": [["Sr", "2a", 0, 0, 0], ["Au", "2a", 0, 0, 0.3681], ["Si", "2a", 0, 0, 0.6232], ["Si", "4b", 0, 0.5, 0.2438]], "relaxed_in": "RPBE", "starting_structure": "a calculated one from the Materials Project"}, "values": {"longitudinal_sound_speed_of_a_polycrystal_in_km/s": 4.56, "shear_sound_speed_of_a_polycrystal_in_km/s": 2.5, "Debye_mean_of_the_sound_speeds_in_km/s": 2.77, "highest_sound_speed_in_any_direction_in_km/s": 4.74, "lowest_sound_speed_in_any_direction_in_km/s": 2.2, "acoustic_impedance_of_a_polycrystal_in_MRayl": 27.6, "Debye_temperature_from_the_elastic_constants_in_K": 303, "least_lattice_thermal_conductivity_at_300_K_by_Cahill's_model_in_W/(m_K)": 0.67, "lattice_thermal_conductivity_at_300_K_by_Slack's_formula_in_W/(m_K)": null}, "notes_on_the_results": {"notes": ["Sound, from the elastic constants by the DFT code's RPBE: in a polycrystal 4.56 km/s lengthwise and 2.50 in shear, from a bulk modulus of 75.6 GPa, a shear modulus of 37.8 GPa and a density of 6.06 g/cm³. Its acoustic impedance is 27.6 MRayl.", "The three waves' speeds in km/s are 4.37, 2.84 and 2.27 along a; 4.53, 2.84 and 2.84 along c. Over all directions they range from 2.20 to 4.74.", "Debye temperature: 303 K, from a mean speed of 2.77 km/s, which is over the single crystal's directions and weights the slowest waves most.", "Cahill's model gives 0.67 W/(m K) at 300 K for the conductivity that its lattice would have as a glass, which is roughly the least that it could have.", "In RPBE it is a metal, whose electrons carry and scatter heat, so Slack's estimate is left out."]}, "run_times": {"this_calculation": ["RPBE relaxation in a fixed cell for the elastic constants, 4 runs (5 atoms, 15×15×15 k-mesh): from 16 s (3 steps) to 38 s (4 steps) on 16 vCPUs (AMD EPYC), summing to 1.8 min."]}}